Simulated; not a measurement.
{"formula": "Cu2CdSiSe3S", "space_group": "Cm", "property": "point defect", "of": {"defect": "In on Cd's site"}, "method": {"name": "r²SCAN supercell at one k-point, searched from several starting structures in PBEsol, corrected for its size, and set against HSE06's band edges", "program": "VASP 6.6.1, with our DFT code for the band edges and the permittivity, and pydefect 0.10.1 for the correction"}, "notes": ["Charges from +1 to −1 were calculated, in a supercell of 48 atoms whose images lie 10.4 Å apart. There, at one mean-value k-point, away from Γ, VASP relaxed eleven defect structures with PBEsol, and then, with r²SCAN, the best at each charge that the defect held. A relaxation stops, often at its first step in the second functional, once it is predicted to gain under 4 meV more in the first or 8 meV in the second, and that gain is counted. One that runs out of steps may have up to 50 meV left. The size correction (after Kumagai and Oba) uses a static permittivity of 10.1 to 11.2 by axis.", "The remaining notes are on the crystal's structure and ground state.", "r²SCAN puts Cu's and Ag's filled d levels too high, so such a compound's gap is typically 0.6 to 1.1 eV too narrow, and can close."], "caution": "Some of these results are doubtful; see the notes after them.", "structure": {"cell": {"a": 7.996, "b": 8.022, "c": 6.658, "beta": 126.3}, "sites": [["Cu", "4b", 0, 0.2357, 0], ["Cd", "2a", 0.4883, 0, 0.4791], ["Si", "2a", 0.9994, 0, 0.4806], ["Se", "2a", 0.6423, 0, 0.2172], ["Se", "4b", 0.1274, 0.2235, 0.7484], ["S", "2a", 0.0897, 0, 0.2321]], "relaxed_in": "r²SCAN", "starting_structure": "a calculated one from the Open Quantum Materials Database"}, "values": {"host_band_gap_eV": 1.67, "stable_charges": [1, 0, -1], "transition_levels": [{"charges": "+1/0", "above_valence_band_eV": 1.46, "below_conduction_band_eV": 0.21}, {"charges": "0/-1", "above_valence_band_eV": 1.55, "below_conduction_band_eV": 0.13}], "formation_energy_with_fermi_level_at_valence_band_top_eV": {"+1": -0.31, "0": 1.15, "-1": 2.7}, "formation_energy_with_fermi_level_in_mid_gap_eV": 0.53, "growth_for_these_energies": {"favours_the_defect": "most", "chemical_potentials_from_elements_at_0_K_eV": {"In": -0.96, "Cd": -0.9}, "in_equilibrium_with": ["the phases into which the crystal would decompose, in its place", "solid CdSe from the Materials Project", "solid Cu₄Si from our own calculations", "solid Cd₄SiSe₆ from the Materials Project", "solid Cu₂CdSiSe₄ from the Materials Project", "solid CuInSe₂ from the Materials Project"]}, "unpaired_electrons": {"+1": 0, "0": 1, "-1": 0}, "capture_of_a_carrier": {"charge_before": 0, "captures": "hole", "zero_phonon_line_eV": 1.46, "relaxation_energy_eV": 0.41, "mean_phonon_energy_meV": 25, "huang_rhys_factor": 16.8, "classical_barrier_to_nonradiative_capture_eV": 0.66, "emission_peak_if_radiative_eV": 1.04, "emission_width_at_300_K_eV": 0.36}}, "ground_state": {"method": "r²SCAN", "program": "our DFT code", "energy_above_hull_meV_per_atom": 7, "magnetic_order": "none"}, "notes_on_the_results": {"notes": ["Aligned by the mean electrostatic potential, HSE06's valence-band top lies 0.62 eV below r²SCAN's, and its conduction-band bottom 0.14 eV above r²SCAN's, whose gap is 0.92 eV with the supercell's settings. Unless it is said below, a deep level stays put while those edges move, so its depth changes by that edge's shift.", "At a charge of +1, it has 1 S at 2.54 Å and 3 Se at 2.62 Å, where Cd had 1 S at 2.58 Å and 3 Se at 2.65 Å. At a charge of 0, with one unpaired electron and 34% of the atoms' spin on one In, it has 1 S at 2.69 Å and 3 Se at 2.78 Å, where Cd had 1 S at 2.58 Å and 3 Se at 2.65 Å. At a charge of −1, it has 1 S at 2.84 Å, 3 Se at 2.88 to 3.05 Å and 2 Cu at 3.14 to 3.34 Å, where Cd had 1 S at 2.58 Å and 3 Se at 2.65 Å, and lies 0.7 Å off the site.", "These energies put the crystal 7 meV per atom above its competing phases of other formulas, which is within the functional's error, so it is taken as level with them, which narrows the chemical potentials' range or fixes them.", "At a charge of 0 the defect can capture a hole from the valence-band top, which frees 1.46 eV. The atoms then move, by 4.2 amu^½ Å in mass-weighted distance, and give 0.41 eV to phonons, so the emission peaks at 1.04 eV. Of that relaxation, 0.05 eV is the correction for the cell's size, mostly for the ions' polarisation beyond it. The motion and its forces are only those within the cell. By the forces that set off that motion, the phonons' mean energy is 25 meV, and so the Huang–Rhys factor is 17. That makes the band 0.24 eV wide at half its height in the cold, and 0.36 eV at 300 K. The two states' parabolas cross 0.66 eV up, which is the classical barrier to capture without light. Any error in HSE06's gap passes into these energies. Stiff modes rule the phonons' mean energy, so the Huang–Rhys factor is a lower bound. In our tests in GaN, this method's emission peaks were 0.15 to 0.9 eV too low.", "With the Fermi level less than 0.31 eV above the valence-band top its energy is below zero, so it would form until it had pushed the Fermi level back.", "The level (0/−1) lies inside r²SCAN's own conduction band, and would leave the gap if it moved with that edge to HSE06's. The charge 0 is stable by only 0.04 eV, which is within this method's error, so it may not be stable at all. Only the nearest neighbours are listed, so longer bonds may be left out."], "on_the_method": {"known_error": "Twenty donors' levels were 0.15 eV from measured ones on average, but the seven deeper than 0.1 eV were 0.4 off and the worst 1.4; formation energies were 0.5 eV off for Schottky and Frenkel pairs, nearly all in halides, and a like calculation of neutral oxygen vacancies was 0.8 eV off."}}, "run_times": {"this_property": ["Our DFT code, r²SCAN single point (8 atoms, 60 k-points): 9 s on 4 vCPUs (AMD EPYC).", "Our DFT code, HSE06 single point with band energies (8 atoms, 100 k-points, bands at 2 k-points): 2.0 min on 16 vCPUs (Intel Xeon).", "Our DFT code, r²SCAN single point with band energies (8 atoms, 5×5×5 k-mesh, bands at 4 k-points): 28 s on 4 vCPUs (Intel Xeon).", "Our DFT code, r²SCAN DFPT Γ-point phonons, permittivity and Born charges with their ground state (8 atoms, 128 k-points, 432-point k-mesh for the density and further k-points of its own for the field's response): 2.2 min on 16 vCPUs (AMD EPYC).", "pydefect, finite-size charge corrections, 12 runs: 3 to 4 s each on 4 vCPUs (Intel Xeon), summing to 44 s.", "Its runs, timed or not, include those on the perfect crystal, and any on an element, but not those behind its hull of competing phases."]}}